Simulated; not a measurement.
{"formula": "Ca2Ni3Ga5", "space_group": "Ibam", "property": "plasma frequency and Fermi velocity", "method": {"name": "r²SCAN", "program": "The DFT code and BoltzTraP2 26.3.1", "known_error": "In our tests on 28 metals, its plasma frequencies missed the measured ones by 13% in the median and were mostly too high, most of all in the magnets Fe and FeSn, at 1.7 and 2.6 times the measured."}, "notes": ["BoltzTraP2 interpolated the bands from 1976 irreducible k-points. The sums over the Fermi surface are at 300 K, without spin–orbit coupling. The plasma frequency is Drude's, unscreened. All electrons are taken to have one mean free path λ, which isn't calculated. Correlations that make electrons heavier are left out.", "These are the figures of the magnetic order that is given, and can change much with that order."], "caution": "The crystal's structure or ground state is in some doubt; see the notes after the results.", "values": {"plasma_frequency_eV": 3.22, "rms_fermi_velocity_1e5_m_per_s": 3.86, "resistivity_times_mean_free_path_1e-16_ohm_m2": 19.7, "lowest_plasma_frequency_eV": 2.94, "highest_plasma_frequency_eV": 3.66, "resistivity_times_mean_free_path_along_best_axis_1e-16_ohm_m2": 16.2, "resistivity_times_mean_free_path_along_worst_axis_1e-16_ohm_m2": 23.2, "spin_polarisation_of_current_percent": 9}, "structure": {"cell": {"a": 9.756, "b": 12.294, "c": 5.56}, "sites": [["Ca", "8j", 0.2257, 0.3567, 0], ["Ni", "4a", 0, 0, 0.25], ["Ni", "8j", 0.0892, 0.6441, 0], ["Ga", "4b", 0.5, 0, 0.25], ["Ga", "8g", 0, 0.2104, 0.25], ["Ga", "8j", 0.1727, 0.0888, 0]], "relaxed_in": "r²SCAN", "starting_structure": "a calculated one from the Alexandria database"}, "ground_state": {"method": "r²SCAN", "program": "dft", "energy_above_hull_meV_per_atom": 35, "magnetic_order": "ferromagnetic", "kind_of_order_is_decided_in_this_method": false}, "notes_on_the_results": {"notes": ["The plasma frequency is 3.66 eV along c, 3.00 along b and 2.94 along a, with a root mean square of 3.22.", "The resistivity times λ is 16.2 × 10⁻¹⁶ Ω m² along c, 21.2 along b and 23.2 along a, with a harmonic mean of 19.7.", "The mean plasma frequency is 2.37 eV for the majority spin and 2.18 eV for the minority spin, which add in squares. In these sums the two spins have 0.23 and 0.21 states per eV and atom, with root-mean-square velocities of 3.95 and 3.77 × 10⁵ m/s. With one relaxation time, the current's spin polarisation is 9%, in favour of the majority spin.", "The remaining notes are on the crystal's structure and ground state.", "The magnetic order is undecided, since the lowest states are too close to rank with confidence. DFT often gives a metal weak moments that the real one lacks, so this one's may not be real."]}, "run_times": {"this_property": ["r²SCAN single point with band energies, 14 runs (20 atoms, 288 k-points, spin-polarised): from 58 s (bands at 54 k-points) to 3.8 min (bands at 416 k-points) on 16 vCPUs, summing to 31 min.", "BoltzTraP2, band interpolation and Boltzmann transport, 5 runs (20 atoms, 16 bands): from 4 s (54 irreducible k-points) to 26 s (1,976 irreducible k-points) on 4 vCPUs (Intel Xeon), summing to 45 s.", "Together these used 8.2 vCPU-hours."]}}